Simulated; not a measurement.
{"formula": "K3Ba2TcO6", "space_group": "C2/m", "property": "refractive index and optical absorption", "method": {"name": "r²SCAN by independent particles, moved to HSE06's gap, without excitons, local fields, phonons or spin–orbit coupling", "program": "dft", "known_error": "We have no test on magnets, and in our tests on 54 other crystals with direct gaps over 1.2 eV, it missed the refractive index measured below the gap by 3% on average."}, "notes": ["The onsets share the error of HSE06's gap. In our one test on a magnet of a 4d or 5d metal HSE06's gap was about 2 eV wider than the measured one, and in 44 magnetic insulators of 3d metals it missed by 0.7 eV on average.", "The remaining notes are on the crystal's structure and ground state.", "r²SCAN can choose the wrong magnetic order, or give one to a crystal that really has none."], "caution": "Some of these results are doubtful; see the notes after them.", "values": {"refractive_index_at_long_wavelengths": 2.01, "electronic_permittivity": 4.03, "refractive_index_at_589_nm": 1.75, "refractive_index_at_589_nm_by_polarisation": {"along b": 1.3, "at 22° from a": 1.85, "at 42° from c": 2.01}, "birefringence_at_long_wavelengths": 0.24, "birefringence_at_589_nm": 0.705, "abbe_number": null, "onset_of_direct_absorption_at_1_per_μm_eV": 1.79, "onset_above_band_gap_eV": 0.14, "onset_of_direct_absorption_at_10_per_μm_eV": 1.87, "direct_absorption_at_589_nm_per_μm": 0.095, "efficiency_of_an_ideal_solar_cell_0.5_μm_thick_by_direct_absorption_percent": 10.5}, "structure": {"cell": {"a": 6.323, "b": 11.054, "c": 6.453, "beta": 109.72}, "sites": [["K", "2a", 0, 0, 0], ["K", "4g", 0, 0.3484, 0], ["Ba", "4h", 0, 0.1672, 0.5], ["Tc", "2d", 0, 0.5, 0.5], ["O", "4i", 0.2891, 0, 0.6884], ["O", "8j", 0.1898, 0.3726, 0.6906]], "relaxed_in": "r²SCAN", "starting_structure": "a calculated one from the Alexandria database"}, "ground_state": {"method": "r²SCAN", "program": "dft", "energy_above_hull_meV_per_atom": 43, "magnetic_order": "antiferromagnetic"}, "notes_on_the_results": {"notes": ["Every transition is moved up by 1.32 eV, which makes the least direct gap 1.78 eV, as in HSE06. The band gap in HSE06 is 1.65 eV, and without phonons nothing is absorbed between the two.", "The transition across r²SCAN's least direct gap is forbidden or nearly so: its Kane energy 2|p|²/m is under 0.01 eV. No transition at that point up to 3.0 eV higher has a mean Kane energy of 1 eV. But absorption is strong just above that gap, so the transition across the least direct gap doesn't describe the edge.", "Some polarisation reaches 1 per μm at 1.78 eV, and each has done so by 2.75 eV. But they don't all reach it at once until 3.76 eV.", "Up to 9 eV, the mean ε₂, smoothed by 0.1 eV, has 6 peaks, of which the lowest in energy and the most prominent are 2.0 at 1.9 eV, 1.5 at 3.6 eV, 2.6 at 4.3 eV and 3.9 at 5.2 eV.", "Light of 589 nm lies above the direct gap, so the index there is the real part of a complex one, which we haven't tested and which can change fast with the wavelength. The mean index doesn't rise from 656 nm to 486, where it is 2.45 and 2.03, so it has no Abbe number.", "Sunlight (AM1.5G) offers 23.9 mA/cm² above the band gap of 1.65 eV, of which a film 500 nm thick on a mirror, with no reflection at its front, absorbs 8.6 by direct transitions. With only the radiative loss of a perfect absorber with that gap, a film's efficiency would be 10.5%. That is as uncertain as the absorption near the edge.", "The shift exceeds the gap that it corrects, so the strength of the absorption near the edge is uncertain. Where that absorption is strong, the index is uncertain too, even at long wavelengths. In a magnet one shift for all transitions is crude, and those within an ion's own shell, which colour many such crystals, are missing.", "HSE06 can hold up moments and open a false gap in a compound of a 4d or 5d metal that is really a metal, as many ruthenates and molybdates are.", "The remaining notes are on the crystal's structure and ground state.", "Without a U, the gap in r²SCAN of a compound with moments on an open d shell can be several times too narrow."]}, "run_times": {"this_property": ["HSE06 single point with band energies (24 atoms, 24 k-points, bands at 5 k-points, spin-polarised): 2.5 min on 16 vCPUs (Intel Xeon).", "r²SCAN single point with independent-particle optics (24 atoms, 96 k-points, 24-point k-mesh for the optics, 213 bands, k·p interpolation between the k-points, spin-polarised): 1.8 min on 16 vCPUs (Intel Xeon).", "r²SCAN single point with independent-particle optics (24 atoms, 96 k-points, 1 k-point for the optics, 59 empty bands, spin-polarised): 85 s on 16 vCPUs (Intel Xeon).", "Together these used 92 vCPU-minutes."]}}